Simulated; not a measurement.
{"series": "The size of S on a site of Al in metals", "what_changes": "the host", "about": "These values are gathered from the members' own records, and the series may have further members that aren't given here. A pair of members is compared in the methods that have both. The methods disagree on it if two put it in opposite orders, each by more than any stated margin, and it's otherwise too close to tell if one is within that margin. Signs are counted likewise. A percentage is null where the mean size is within the margin. Agreement between methods doesn't show that they're right.", "quantities": [{"quantity": "the relaxation volume, in Å³", "methods_and_checks": ["Plane-wave PAW DFT, from supercells' stresses, with each method on its own lattice. On about 4×4×4 k-points the main method (PBEsol, or RPBE in Fe, Co and Ni) missed 63 measured volumes of solutes and vacancies in elemental metals by just over 25% of their mean size on average, with every clear sign right, which narrowly fails a mark that was set beforehand. It was worst in iron and for both vacancies that were checked, whose contractions came out about twice the measured ones. No compound was checked. The series' departures from straight lines depend on the k-mesh, and are unsure."], "members": [{"member": "B2 NiAl", "PBEsol": 0.5, "r²SCAN": 1.0, "RPBE": 1.4}, {"member": "B2 RuAl", "PBEsol": -2.7, "r²SCAN": -2.2, "RPBE": -2.5}, {"member": "L1₂ Al3Sc", "PBEsol": 1.2, "r²SCAN": 2.1, "RPBE": 3.0}, {"member": "θ-phase CuAl2", "PBEsol": 0.0, "r²SCAN": 1.5, "RPBE": 0.9}], "agreement": {"margin": 0.7, "all methods": {"on_each_member's_sign": {"agree": 2, "disagree": 0, "too_close_to_tell": 2}, "on_each_pair's_order": {"agree": 3, "disagree": 0, "too_close_to_tell": 3}}, "r²SCAN against PBEsol": {"on_each_member's_sign": {"agree": 2, "disagree": 0, "too_close_to_tell": 2}, "on_each_pair's_order": {"agree": 3, "disagree": 0, "too_close_to_tell": 3}, "mean_difference": 0.85, "mean_absolute_difference_as_percent_of_the_mean_size": 77.3, "mean_absolute_difference_in_changes_between_members_as_percent_of_their_mean_size": 27.9}, "RPBE against PBEsol": {"on_each_member's_sign": {"agree": 2, "disagree": 0, "too_close_to_tell": 2}, "on_each_pair's_order": {"agree": 4, "disagree": 0, "too_close_to_tell": 2}, "mean_difference": 0.95, "mean_absolute_difference_as_percent_of_the_mean_size": 86.4, "mean_absolute_difference_in_changes_between_members_as_percent_of_their_mean_size": 39.3}}}]}